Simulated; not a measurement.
{"series": "added I, on bare HfN(100)", "what_changes": "the coverage", "about": "These values are gathered from the members' own records, and the series may have further members that aren't given here. A pair of members is compared in the methods that have both. The methods disagree on it if two put it in opposite orders, each by more than any stated margin, and it's otherwise too close to tell if one is within that margin. Signs are counted likewise. A percentage is null where the mean size is within the margin. Agreement between methods doesn't show that they're right.", "quantities": [{"quantity": "the mean energy of 1/2 I₂(g) → I(surface), in eV", "methods_and_checks": ["r²SCAN+rVV10, on the lowest structures that a search on learned potentials and DFT's relaxations found. A mean or a change counts from the starting surface. RPBE and rev-vdW-DF2 are single points on the r²SCAN+rVV10 structures and lattice, and of those only rev-vdW-DF2 has dispersion. The cell keeps the untreated lattice, so a modified layer can be strained. Energies have no zero-point, thermal or spin–orbit terms, and none is a barrier. These values haven't been checked against measurements."], "members": [{"member": "1.2 per nm², or 1/8 for each (1×1) cell of the unreconstructed face", "note": "The added atoms lie on the surface, and break none of its back bonds.", "r²SCAN+rVV10": -3.02, "RPBE": -2.35, "rev-vdW-DF2": -2.61}, {"member": "2.5 per nm², or 1/4 for each (1×1) cell of the unreconstructed face", "note": "The added atoms lie on the surface, and break none of its back bonds.", "r²SCAN+rVV10": -2.91, "RPBE": -2.22, "rev-vdW-DF2": -2.53}, {"member": "4.9 per nm², or 1/2 for each (1×1) cell of the unreconstructed face", "note": "The added atoms lie on the surface, and break none of its back bonds. Its own record lists a doubt.", "r²SCAN+rVV10": -2.79, "RPBE": -2.01, "rev-vdW-DF2": -2.42}, {"member": "7.4 per nm², or 3/4 for each (1×1) cell of the unreconstructed face", "note": "The added atoms lie on the surface, and break none of its back bonds. Its own record lists a doubt.", "r²SCAN+rVV10": -2.31, "RPBE": -1.42, "rev-vdW-DF2": -1.99}, {"member": "9.8 per nm², or 1 for each (1×1) cell of the unreconstructed face", "note": "Back bonds broken in the cell: 5. Added atoms that lie beneath a neighbour: 3. Atoms other than H, N, O, S and halogens that lie over 1.2 Å from the starting places that they best match: 1 Hf (up to 7.0 Å; 1 lifted by over 1.5 Å, and at most 4.9). Its own record lists a doubt.", "r²SCAN+rVV10": -1.94, "RPBE": -1.31, "rev-vdW-DF2": -1.64}], "agreement": {"margin": 0.03, "all methods": {"on_each_member's_sign": {"agree": 5, "disagree": 0}, "on_each_pair's_order": {"agree": 10, "disagree": 0}}, "RPBE against r²SCAN+rVV10": {"on_each_member's_sign": {"agree": 5, "disagree": 0}, "on_each_pair's_order": {"agree": 10, "disagree": 0}, "mean_difference": 0.732, "mean_absolute_difference_as_percent_of_the_mean_size": 28.2, "mean_absolute_difference_in_changes_between_members_as_percent_of_their_mean_size": 22.8}, "rev-vdW-DF2 against r²SCAN+rVV10": {"on_each_member's_sign": {"agree": 5, "disagree": 0}, "on_each_pair's_order": {"agree": 10, "disagree": 0}, "mean_difference": 0.356, "mean_absolute_difference_as_percent_of_the_mean_size": 13.7, "mean_absolute_difference_in_changes_between_members_as_percent_of_their_mean_size": 10.1}}}, {"quantity": "the change of the work function, in eV", "methods_and_checks": [{"for": ["1.2 per nm², or 1/8 for each (1×1) cell of the unreconstructed face", "2.5 per nm², or 1/4 for each (1×1) cell of the unreconstructed face", "4.9 per nm², or 1/2 for each (1×1) cell of the unreconstructed face", "7.4 per nm², or 3/4 for each (1×1) cell of the unreconstructed face"], "about": "r²SCAN+rVV10, on the lowest structures that a search on learned potentials and DFT's relaxations found. A mean or a change counts from the starting surface. RPBE and rev-vdW-DF2 are single points on the r²SCAN+rVV10 structures and lattice, and of those only rev-vdW-DF2 has dispersion. The cell keeps the untreated lattice, so a modified layer can be strained. Energies have no zero-point, thermal or spin–orbit terms, and none is a barrier. These values haven't been checked against measurements."}, {"for": ["9.8 per nm², or 1 for each (1×1) cell of the unreconstructed face"], "about": "r²SCAN+rVV10, on the lowest structures that a search on learned potentials and DFT's relaxations found. A mean or a change counts from the starting surface. RPBE and rev-vdW-DF2 are single points on the r²SCAN+rVV10 structures and lattice, and of those only rev-vdW-DF2 has dispersion. The cell keeps the untreated lattice, so a modified layer can be strained. Energies have no zero-point, thermal or spin–orbit terms, and none is a barrier. These values haven't been checked against measurements. A rebuilt layer's shift of levels depends on the structure that its search ended in, which all the methods share. In 76 such layers a second search moved it by a mean 22% (0.24 eV) in r²SCAN+rVV10, and by up to 2 eV, with a change of sign. It moved 78 plain overlayers' shifts by a mean 4%, and seven of those by 0.05 to 0.5 eV."}], "members": [{"member": "1.2 per nm², or 1/8 for each (1×1) cell of the unreconstructed face", "r²SCAN+rVV10": 1.21, "RPBE": 1.3, "rev-vdW-DF2": 1.15}, {"member": "2.5 per nm², or 1/4 for each (1×1) cell of the unreconstructed face", "r²SCAN+rVV10": 2.1, "RPBE": 2.2, "rev-vdW-DF2": 1.94}, {"member": "4.9 per nm², or 1/2 for each (1×1) cell of the unreconstructed face", "note": "Its own record lists a doubt.", "r²SCAN+rVV10": 2.59, "RPBE": 2.65, "rev-vdW-DF2": 2.31}, {"member": "7.4 per nm², or 3/4 for each (1×1) cell of the unreconstructed face", "note": "Its own record lists a doubt.", "r²SCAN+rVV10": 2.33, "RPBE": 2.32, "rev-vdW-DF2": 2.01}, {"member": "9.8 per nm², or 1 for each (1×1) cell of the unreconstructed face", "note": "Its own record lists a doubt.", "r²SCAN+rVV10": 2.85, "RPBE": 2.88, "rev-vdW-DF2": 2.53}], "agreement": {"margin": 0.03, "all methods": {"on_each_member's_sign": {"agree": 5, "disagree": 0}, "on_each_pair's_order": {"agree": 10, "disagree": 0}}, "RPBE against r²SCAN+rVV10": {"on_each_member's_sign": {"agree": 5, "disagree": 0}, "on_each_pair's_order": {"agree": 10, "disagree": 0}, "mean_difference": 0.054, "mean_absolute_difference_as_percent_of_the_mean_size": 2.6, "mean_absolute_difference_in_changes_between_members_as_percent_of_their_mean_size": 7.4}, "rev-vdW-DF2 against r²SCAN+rVV10": {"on_each_member's_sign": {"agree": 5, "disagree": 0}, "on_each_pair's_order": {"agree": 10, "disagree": 0}, "mean_difference": -0.228, "mean_absolute_difference_as_percent_of_the_mean_size": 10.3, "mean_absolute_difference_in_changes_between_members_as_percent_of_their_mean_size": 18.0}}}, {"quantity": "the energy to take off HfI(g), in eV", "methods_and_checks": ["r²SCAN+rVV10. Each value is one local removal from the lowest structure that a search found, with ligands from within 5 Å. What stays behind was only relaxed, so a value is an upper bound, and can jump by several eV between members with the atom that was within reach and how well its hole heals. All the methods share those structures, so their agreement doesn't make such a jump a trend in etching. None has been checked against a measurement. RPBE and rev-vdW-DF2 are single points on the r²SCAN+rVV10 structures and lattice, and of those only rev-vdW-DF2 has dispersion. The cell keeps the untreated lattice, so a modified layer can be strained. Energies have no zero-point, thermal or spin–orbit terms, and none is a barrier."], "members": [{"member": "1.2 per nm², or 1/8 for each (1×1) cell of the unreconstructed face", "note": "Bonds cut: 5 Hf–N. It had 1 of its 1 ligand already.", "r²SCAN+rVV10": 9.0, "RPBE": 7.47, "rev-vdW-DF2": 8.78}, {"member": "2.5 per nm², or 1/4 for each (1×1) cell of the unreconstructed face", "note": "Bonds cut: 5 Hf–N. It had 1 of its 1 ligand already.", "r²SCAN+rVV10": 8.74, "RPBE": 7.17, "rev-vdW-DF2": 8.59}, {"member": "4.9 per nm², or 1/2 for each (1×1) cell of the unreconstructed face", "note": "Bonds cut: 5 Hf–N. It had 1 of its 1 ligand already. Its own record lists a doubt.", "r²SCAN+rVV10": 8.61, "RPBE": 6.73, "rev-vdW-DF2": 8.49}, {"member": "7.4 per nm², or 3/4 for each (1×1) cell of the unreconstructed face", "note": "Bonds cut: 5 Hf–N and 4 Hf–I. It had 1 of its 1 ligand, but by the net change it left 1 of those behind, and took 1 from other atoms. Its own record lists a doubt.", "r²SCAN+rVV10": 7.17, "RPBE": 4.89, "rev-vdW-DF2": 7.15}], "agreement": {"margin": 0.03, "all methods": {"on_each_member's_sign": {"agree": 4, "disagree": 0}, "on_each_pair's_order": {"agree": 6, "disagree": 0}}, "RPBE against r²SCAN+rVV10": {"on_each_member's_sign": {"agree": 4, "disagree": 0}, "on_each_pair's_order": {"agree": 6, "disagree": 0}, "mean_difference": -1.81, "mean_absolute_difference_as_percent_of_the_mean_size": 21.7, "mean_absolute_difference_in_changes_between_members_as_percent_of_their_mean_size": 45.6}, "rev-vdW-DF2 against r²SCAN+rVV10": {"on_each_member's_sign": {"agree": 4, "disagree": 0}, "on_each_pair's_order": {"agree": 6, "disagree": 0}, "mean_difference": -0.127, "mean_absolute_difference_as_percent_of_the_mean_size": 1.5, "mean_absolute_difference_in_changes_between_members_as_percent_of_their_mean_size": 11.2}}}, {"quantity": "the energy to take off HfI₄(g), in eV", "methods_and_checks": ["r²SCAN+rVV10. Each value is one local removal from the lowest structure that a search found, with ligands from within 5 Å. What stays behind was only relaxed, so a value is an upper bound, and can jump by several eV between members with the atom that was within reach and how well its hole heals. All the methods share those structures, so their agreement doesn't make such a jump a trend in etching. None has been checked against a measurement. RPBE and rev-vdW-DF2 are single points on the r²SCAN+rVV10 structures and lattice, and of those only rev-vdW-DF2 has dispersion. The cell keeps the untreated lattice, so a modified layer can be strained. Energies have no zero-point, thermal or spin–orbit terms, and none is a barrier."], "members": [{"member": "4.9 per nm², or 1/2 for each (1×1) cell of the unreconstructed face", "note": "Bonds cut: 5 Hf–N and 4 Hf–I. It had none of its 4 ligands, and took 4 from other atoms. Its own record lists a doubt.", "r²SCAN+rVV10": 7.67, "RPBE": 4.64, "rev-vdW-DF2": 6.93}, {"member": "7.4 per nm², or 3/4 for each (1×1) cell of the unreconstructed face", "note": "Bonds cut: 5 Hf–N and 5 Hf–I. It had 1 of its 4 ligands, and took 3 from other atoms. Its own record lists a doubt.", "r²SCAN+rVV10": 4.54, "RPBE": 0.66, "rev-vdW-DF2": 4.16}, {"member": "9.8 per nm², or 1 for each (1×1) cell of the unreconstructed face", "note": "Bonds cut: 3 Hf–I. It had 4 of its 4 ligands already. Its own record lists a doubt.", "r²SCAN+rVV10": 1.03, "RPBE": -0.87, "rev-vdW-DF2": 0.86}], "agreement": {"margin": 0.03, "all methods": {"on_each_member's_sign": {"agree": 2, "disagree": 1}, "on_each_pair's_order": {"agree": 3, "disagree": 0}}, "RPBE against r²SCAN+rVV10": {"on_each_member's_sign": {"agree": 2, "disagree": 1}, "on_each_pair's_order": {"agree": 3, "disagree": 0}, "mean_difference": -2.94, "mean_absolute_difference_as_percent_of_the_mean_size": 66.5, "mean_absolute_difference_in_changes_between_members_as_percent_of_their_mean_size": 29.8}, "rev-vdW-DF2 against r²SCAN+rVV10": {"on_each_member's_sign": {"agree": 3, "disagree": 0}, "on_each_pair's_order": {"agree": 3, "disagree": 0}, "mean_difference": -0.43, "mean_absolute_difference_as_percent_of_the_mean_size": 9.7, "mean_absolute_difference_in_changes_between_members_as_percent_of_their_mean_size": 8.6}}}]}